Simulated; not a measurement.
{"formula": "Nb2Ga5", "space_group": "P4/mbm", "property": "plasma frequency and Fermi velocity", "method": {"name": "r²SCAN", "program": "The DFT code and BoltzTraP2 26.3.1", "known_error": "In our tests on 28 metals, its plasma frequencies missed the measured ones by 13% in the median and were mostly too high, most of all in the magnets Fe and FeSn, at 1.7 and 2.6 times the measured."}, "notes": ["BoltzTraP2 interpolated the bands from 240 irreducible k-points. The sums over the Fermi surface are at 300 K, without spin–orbit coupling. The plasma frequency is Drude's, unscreened. All electrons are taken to have one mean free path λ, which isn't calculated. Correlations that make electrons heavier are left out."], "values": {"plasma_frequency_eV": 3.14, "rms_fermi_velocity_1e5_m_per_s": 4.22, "resistivity_times_mean_free_path_1e-16_ohm_m2": 22.1, "lowest_plasma_frequency_eV": 2.97, "highest_plasma_frequency_eV": 3.46, "resistivity_times_mean_free_path_along_best_axis_1e-16_ohm_m2": 20.5, "resistivity_times_mean_free_path_along_worst_axis_1e-16_ohm_m2": 23.0}, "structure": {"cell": {"a": 9.219, "c": 2.804}, "sites": [["Nb", "4g", 0.1811, 0.6811, 0], ["Ga", "2c", 0, 0.5, 0.5], ["Ga", "8j", 0.0592, 0.2076, 0.5]], "relaxed_in": "r²SCAN", "starting_structure": "a calculated one, made by putting other elements into a structure from the Materials Project or the Crystallography Open Database and relaxing it with the learned potential PET-OMat"}, "ground_state": {"method": "r²SCAN", "program": "dft", "energy_above_hull_meV_per_atom": 51, "magnetic_order": "none"}, "notes_on_the_results": {"notes": ["The plasma frequency is 2.97 eV in the ab plane and 3.46 along c, with a root mean square of 3.14. On their own k-mesh, these sums have 0.36 states per eV and atom at the Fermi level.", "The resistivity times λ is 23.0 × 10⁻¹⁶ Ω m² in the ab plane and 20.5 along c, with a harmonic mean of 22.1."]}, "run_times": {"this_property": ["r²SCAN single point with band energies, 5 runs (14 atoms, 180 k-points): from 11 s (bands at 50 k-points) to 21 s (bands at 320 k-points) on 16 vCPUs (AMD EPYC), summing to 77 s.", "BoltzTraP2, band interpolation and Boltzmann transport, 3 runs (14 atoms): from 2 s (6 bands, 102 irreducible k-points) to 3 s (6 bands, 240 irreducible k-points) on 4 vCPUs (AMD EPYC), summing to 8 s.", "Together these used 21 vCPU-minutes."]}}